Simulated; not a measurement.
{"formula": "V6W5Ge", "space_group": "Immm", "property": "plasma frequency and Fermi velocity", "method": {"name": "r²SCAN", "program": "The DFT code and BoltzTraP2 26.3.1", "known_error": "In our tests on 28 metals, its plasma frequencies missed the measured ones by 13% in the median and were mostly too high, most of all in the magnets Fe and FeSn, at 1.7 and 2.6 times the measured."}, "notes": ["BoltzTraP2 interpolated the bands from 1331 irreducible k-points. The sums over the Fermi surface are at 300 K, without spin–orbit coupling. The plasma frequency is Drude's, unscreened. All electrons are taken to have one mean free path λ, which isn't calculated. Correlations that make electrons heavier are left out."], "structure": {"cell": {"a": 4.318, "b": 6.122, "c": 13.018}, "sites": [["V", "4g", 0, 0.2434, 0], ["V", "8l", 0, 0.2519, 0.3322], ["W", "2b", 0, 0.5, 0.5], ["W", "4i", 0, 0, 0.1683], ["W", "4j", 0.5, 0, 0.3383], ["Ge", "2c", 0.5, 0.5, 0]], "relaxed_in": "r²SCAN", "starting_structure": "a calculated one from the Alexandria database"}, "values": {"plasma_frequency_eV": 3.82, "rms_fermi_velocity_1e5_m_per_s": 3.54, "resistivity_times_mean_free_path_1e-16_ohm_m2": 13.1, "lowest_plasma_frequency_eV": 3.49, "highest_plasma_frequency_eV": 4.14, "resistivity_times_mean_free_path_along_best_axis_1e-16_ohm_m2": 10.8, "resistivity_times_mean_free_path_along_worst_axis_1e-16_ohm_m2": 14.9}, "ground_state": {"method": "r²SCAN", "program": "dft", "energy_above_hull_meV_per_atom": 72, "magnetic_order": "none"}, "notes_on_the_results": {"notes": ["The plasma frequency is 4.14 eV along b, 3.79 along c and 3.49 along a, with a root mean square of 3.82. On their own k-mesh, these sums have 0.64 states per eV and atom at the Fermi level.", "The resistivity times λ is 10.8 × 10⁻¹⁶ Ω m² along b, 14.2 along a and 14.9 along c, with a harmonic mean of 13.1."]}, "run_times": {"this_property": ["r²SCAN single point with band energies, 8 runs (12 atoms, 243 k-points): from 12 s (bands at 192 k-points) to 34 s (bands at 320 k-points) on 16 vCPUs, summing to 2.7 min.", "BoltzTraP2, band interpolation and Boltzmann transport, 4 runs (12 atoms, 10 bands): from 4 s (93 irreducible k-points) to 14 s (1,331 irreducible k-points) on 4 vCPUs (AMD EPYC), summing to 29 s.", "Together these used 45 vCPU-minutes."]}}